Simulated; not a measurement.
{"formula": "C12H9BrN2", "space_group": "P-1", "property": "band gap", "method": {"name": "HSE06, without phonons or spin–orbit coupling, but for the values that name the coupling", "program": "dft", "known_error": ""}, "notes": ["Coordinates of k are in the reciprocal axes of the conventional cell."], "structure": {"cell": {"a": 5.605, "b": 7.591, "c": 12.115, "alpha": 74.08, "beta": 85.83, "gamma": 87.04}, "sites": [["C", "2i", 0.011, 0.2587, 0.2077], ["C", "2i", 0.0449, 0.7721, 0.9791], ["C", "2i", 0.0684, 0.2809, 0.3942], ["C", "2i", 0.0887, 0.2917, 0.0911], ["C", "2i", 0.0924, 0.7874, 0.3759], ["C", "2i", 0.13, 0.2961, 0.5844], ["C", "2i", 0.1532, 0.8093, 0.5667], ["C", "2i", 0.2096, 0.3314, 0.4712], ["C", "2i", 0.2054, 0.8373, 0.7474], ["C", "2i", 0.2306, 0.8404, 0.4489], ["C", "2i", 0.255, 0.8713, 0.9362], ["C", "2i", 0.3344, 0.9032, 0.8235], ["H", "2i", 0.0131, 0.2539, 0.9307], ["H", "2i", 0.1532, 0.8073, 0.2863], ["H", "2i", 0.2375, 0.3326, 0.6456], ["H", "2i", 0.2505, 0.3662, 0.0583], ["H", "2i", 0.2882, 0.3943, 0.2497], ["H", "2i", 0.3526, 0.9197, 0.9953], ["H", "2i", 0.3769, 0.3979, 0.4386], ["H", "2i", 0.3984, 0.9088, 0.4206], ["H", "2i", 0.4926, 0.9811, 0.7893], ["N", "2i", 0.1372, 0.3134, 0.2818], ["N", "2i", 0.2845, 0.8658, 0.6376], ["Br", "2i", 0.4575, 0.3987, 0.8152]], "relaxed_in": "r²SCAN+rVV10", "starting_structure": "a measured one from the Crystallography Open Database"}, "values": {"band_gap_eV": 2.07, "gap_type": "direct", "valence_top_at": "zone-boundary point k = (0, 0.5, 0)", "conduction_bottom_at": "zone-boundary point k = (0, 0.5, 0)", "least_direct_gap_eV": 2.07, "band_gap_with_spin_orbit_eV": 1.99}, "ground_state": {"method": "r²SCAN+rVV10", "program": "dft", "energy_above_hull_meV_per_atom": 219, "band_gap_eV": 1.42, "magnetic_order": "none"}, "notes_on_the_results": {"notes": ["The gap with spin–orbit coupling is HSE06's, less the 0.08 eV that the coupling takes from the gap in r²SCAN on this structure.", "The remaining notes are on the crystal's structure and ground state.", "Its volume ends 5% smaller than in the measured structure from which it began. The calculation leaves out thermal and zero-point expansion."]}, "run_times": {"this_property": ["HSE06 single point with band energies (48 atoms, 36 k-points, bands at 7 k-points): 30 s on 32 vCPUs (AMD EPYC).", "r²SCAN single point, 2 runs (48 atoms): 7 s (24 k-points) and 17 s (96 k-points) on 16 vCPUs (AMD EPYC).", "r²SCAN single point with band energies, 3 runs (48 atoms, 24 k-points): from 9 s (bands at 15 k-points) to 18 s (bands at 109 k-points) on 16 vCPUs (AMD EPYC), summing to 42 s.", "r²SCAN+SOC single point with band energies (48 atoms, 24 k-points, with a search for the band edges over many further k-points): 42 s on 16 vCPUs (Intel Xeon).", "Together these used 45 vCPU-minutes.", "Of these, the runs added for a study of the band edges with spin–orbit coupling (methods run: r²SCAN, r²SCAN+SOC) used 29 vCPU-minutes.", "A calculation may also rest on runs that weren't added for it."]}}